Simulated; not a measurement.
{"formula": "Zr4NiP", "space_group": "P4/mcc", "property": "vacancy", "of": {"defect": "P vacancy", "charge": 0}, "method": {"name": "r²SCAN supercell, relaxed in a fixed cell", "program": "dft", "known_error": "In 25 pure metals the vacancy's energy was 0.3 eV from the measured one on average and up to 1.1 eV off; no alloy or metallic compound was checked, and of magnetic compounds only two oxides, whose O vacancies were 0.3 and 0.9 eV too high."}, "notes": ["It is in a supercell of 48 atoms that repeats every 10.6 Å.", "In the compound the chemical potential of P is at most its element's, and wherever it is lower, the vacancy costs less by as much."], "values": {"formation_energy_with_its_atom_put_in_its_element_eV": 3.39, "the_same_with_no_atom_moved_eV": 3.52, "element_as": "black P (space group Cmce; measured enthalpies usually start from red P or else from white P, which lies higher)", "change_of_net_moment_muB": 0.0}, "structure": {"cell": {"a": 6.45, "c": 5.35}, "sites": [["Zr", "8m", 0.1589, 0.3384, 0], ["Ni", "2a", 0, 0, 0.25], ["P", "2c", 0.5, 0.5, 0.25]], "relaxed_in": "r²SCAN", "starting_structure": "a calculated one from the Materials Project"}, "ground_state": {"method": "r²SCAN", "program": "dft", "energy_above_hull_meV_per_atom": 84, "magnetic_order": "none"}, "notes_on_the_results": {"notes": ["Relaxing moves the nearest atoms: 2 P by 0.15 Å inwards; 8 Zr by 0.02 Å outwards.", "A learned potential (PET-OMat) gave DFT its first guess, and found no other low minimum by pushing the atoms around this vacancy."]}, "run_times": {"this_property": ["The learned potential PET-OMat, relaxations of a supercell with a vacancy (47 atoms, 1 defect position): 26 s on 16 vCPUs (AMD EPYC).", "r²SCAN relaxation in a fixed cell, 2 runs (3×3×3 k-mesh, 4 steps): 27 s (47 atoms) and 28 s (48 atoms) on 16 vCPUs (AMD EPYC).", "r²SCAN single point, 5 runs: from 14 s (12 atoms, 768 k-points) to 52 s (47 atoms, 3×3×3 k-mesh, spin-polarised) on 16 vCPUs (AMD EPYC), summing to 3.0 min.", "r²SCAN single point (12 atoms, 108 k-points): 9 s on 4 vCPUs (AMD EPYC).", "Together these used 71 vCPU-minutes.", "Its runs, timed or not, include those on the perfect crystal, but not any shared ones behind its element's energy."]}}